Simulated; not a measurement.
{"series": "Loss of NMe2 from M(NH2)3(NMe2) as a radical, in the gas", "what_changes": "the central atom, M", "about": "These values are gathered from the members' own records, and the series may have further members that aren't given here. A pair of members is compared in the methods that have both. The methods disagree on it if two put it in opposite orders, each by more than any stated margin, and it's otherwise too close to tell if one is within that margin. Signs are counted likewise. A percentage is null where the mean size is within the margin. Agreement between methods doesn't show that they're right.", "quantities": [{"quantity": "the reaction's enthalpy at 298 K, in kJ/mol", "methods_and_checks": [{"for": ["Ti(NH2)3(NMe2)", "Zr(NH2)3(NMe2)", "Hf(NH2)3(NMe2)"], "about": "Single points, in Gaussian bases, on PBE0-D3(BJ) structures, with shared vibrational and spin–orbit terms. CCSD(T) is in a triple-zeta basis, with MP2's correction to quadruple zeta. A member may never have been made. The check that follows covers only the members that are marked as within it. On 30 measured transition metals' bond enthalpies (nearly all to F, Cl or methyl, and none of them to Zr or Hf), ωB97M-V is off by a mean of 18 kJ/mol (4.8%), and passes the marks that were set beforehand."}, {"for": ["Si(NH2)3(NMe2)", "Sn(NH2)3(NMe2)"], "about": "Single points, in Gaussian bases, on PBE0-D3(BJ) structures, with shared vibrational and spin–orbit terms. CCSD(T) is in a triple-zeta basis, with MP2's correction to quadruple zeta. A member may never have been made. The check that follows covers only the members that are marked as within it. On 36 measured main-group bond enthalpies (nearly all to H, halogens or alkyls, and none of them to Ga or In), ωB97M-V is off by a mean of 10 kJ/mol (3.1%), and passes the marks that were set beforehand."}], "members": [{"member": "Ti(NH2)3(NMe2)", "note": "ωB97M-V's reaction energy is 34 kJ/mol below CCSD(T)'s 343 (both electronic), so the main value is unsure.", "ωB97M-V": 296.3, "PBE0-D3(BJ)": 298.2, "r²SCAN-D4": 309.8, "ωB97M(2)": 320.9, "CCSD(T)": 329.9}, {"member": "Zr(NH2)3(NMe2)", "ωB97M-V": 361.7, "PBE0-D3(BJ)": 346.1, "r²SCAN-D4": 336.6, "ωB97M(2)": 366.6, "CCSD(T)": 368.1}, {"member": "Hf(NH2)3(NMe2)", "note": "In PBE0-D3(BJ), Hf(NH2)3(NMe2) keeps 1 stray imaginary mode, of up to 50i cm⁻¹, which pushing the atoms that way didn't remove.", "ωB97M-V": 387.2, "PBE0-D3(BJ)": 368.1, "r²SCAN-D4": 359.4, "ωB97M(2)": 393.9, "CCSD(T)": 393.2}, {"member": "Si(NH2)3(NMe2)", "ωB97M-V": 421.5, "PBE0-D3(BJ)": 392.6, "r²SCAN-D4": 377.6, "ωB97M(2)": 424.1, "CCSD(T)": 421.4}, {"member": "Sn(NH2)3(NMe2)", "ωB97M-V": 245.3, "PBE0-D3(BJ)": 227.1, "r²SCAN-D4": 205.9, "ωB97M(2)": 256.1, "CCSD(T)": 256.5}], "agreement": {"margin": 4.0, "all methods": {"on_each_member's_sign": {"agree": 5, "disagree": 0}, "on_each_pair's_order": {"agree": 10, "disagree": 0}}, "PBE0-D3(BJ) against ωB97M-V": {"on_each_member's_sign": {"agree": 5, "disagree": 0}, "on_each_pair's_order": {"agree": 10, "disagree": 0}, "mean_difference": -16.0, "mean_absolute_difference_as_percent_of_the_mean_size": 4.9, "mean_absolute_difference_in_changes_between_members_as_percent_of_their_mean_size": 14.7}, "r²SCAN-D4 against ωB97M-V": {"on_each_member's_sign": {"agree": 5, "disagree": 0}, "on_each_pair's_order": {"agree": 10, "disagree": 0}, "mean_difference": -24.5, "mean_absolute_difference_as_percent_of_the_mean_size": 8.7, "mean_absolute_difference_in_changes_between_members_as_percent_of_their_mean_size": 29.1}, "ωB97M(2) against ωB97M-V": {"on_each_member's_sign": {"agree": 5, "disagree": 0}, "on_each_pair's_order": {"agree": 10, "disagree": 0}, "mean_difference": 9.92, "mean_absolute_difference_as_percent_of_the_mean_size": 2.9, "mean_absolute_difference_in_changes_between_members_as_percent_of_their_mean_size": 11.3}, "CCSD(T) against ωB97M-V": {"on_each_member's_sign": {"agree": 5, "disagree": 0}, "on_each_pair's_order": {"agree": 10, "disagree": 0}, "mean_difference": 11.4, "mean_absolute_difference_as_percent_of_the_mean_size": 3.3, "mean_absolute_difference_in_changes_between_members_as_percent_of_their_mean_size": 16.4}}}, {"quantity": "the length of the bond that breaks, in Å", "methods_and_checks": ["Relaxed in PBE0-D3(BJ), in the DFT code. On 33 measured gas-phase bond lengths, PBE0-D3(BJ) is off by a mean of 0.009 Å (0.5%), and passes the marks that were set beforehand."], "members": [{"member": "Ti(NH2)3(NMe2)", "PBE0-D3(BJ)": 1.875}, {"member": "Zr(NH2)3(NMe2)", "PBE0-D3(BJ)": 2.029}, {"member": "Hf(NH2)3(NMe2)", "PBE0-D3(BJ)": 2.018}, {"member": "Si(NH2)3(NMe2)", "PBE0-D3(BJ)": 1.72}, {"member": "Sn(NH2)3(NMe2)", "PBE0-D3(BJ)": 2.017}]}]}